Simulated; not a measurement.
{"material": "amorphous Si₈₅Y₉Al₆ oxynitride with 37% N", "nominal_atomic_percent": {"Al": 2.29, "N": 22.9, "O": 39.0, "Si": 32.39, "Y": 3.43}, "how_its_cells_were_made": "The learned potential PET-MAD-S 1.6 cooled 6 melts of about 99 atoms (starting temperature 3900 to 4300 K) at 86 to 95 K/ps, with its pressure corrected to DFT's, to 45% of their starting temperature, and then to 300 K in a few ps. VASP, in r²SCAN+rVV10 without spin, then relaxed each glass's atoms and volume at 0 K. Springs kept the hot anions from pairing. So fast a quench leaves more disorder than a real glass has, and the composition may really crystallise or unmix.", "cell": "Number 2 of 6. One cell's values scatter about the glass's.", "atoms_in_the_cell": {"Al": 2, "N": 22, "O": 38, "Si": 31, "Y": 4}, "structure": {"method": "A learned potential's quench, last relaxed in r²SCAN+rVV10 by our DFT code.", "cubic_cell_side_angstrom": 10.681, "positions_angstrom": {"Al": [[10.12, 5.24, 1.8], [4.6, 5.83, 10.44]], "N": [[2.22, 3.65, 2.87], [8.06, 8.5, 10.17], [2.83, 5.35, 6.55], [4.49, 8.03, 3.13], [1.98, 7.64, 0.02], [3.73, 5.66, 1.43], [7.2, 3.07, 6.64], [7.64, 10.44, 5.72], [4.05, 1.36, 9.3], [2.68, 10.21, 3.94], [1.06, 5.13, 0.81], [10.05, 3.5, 2.61], [0.81, 1.12, 3.07], [3.06, 0.41, 1.11], [7.87, 2.93, 0.89], [6.7, 8.33, 7.71], [8.58, 5.6, 0.72], [7.95, 7.71, 5.15], [0.92, 5.59, 8.66], [5.13, 6.97, 6.47], [7.87, 4.98, 4.7], [0.76, 9.6, 1.91]], "O": [[9.33, 6.75, 8.95], [5.55, 0.4, 7.35], [3.03, 3.18, 0.38], [4.34, 2.78, 6.8], [2.93, 7.9, 5.27], [1.83, 7.3, 2.73], [3.65, 5.82, 4.17], [1.76, 10.02, 9.06], [7.25, 0.23, 0.74], [1.3, 9.41, 6.43], [6.07, 4.93, 10.46], [5.66, 9.97, 9.73], [9.66, 9.64, 3.98], [7.44, 5.84, 7.11], [6.98, 9.46, 3.31], [3.74, 9.0, 7.83], [6.5, 4.6, 2.34], [10.55, 6.73, 6.46], [9.5, 4.52, 7.2], [5.94, 8.55, 1.1], [2.68, 0.76, 7.04], [7.94, 10.61, 8.46], [7.15, 6.96, 2.83], [9.95, 0.92, 6.61], [5.04, 9.52, 5.28], [7.61, 2.55, 3.52], [9.08, 0.87, 2.23], [10.19, 7.48, 0.89], [5.53, 1.37, 5.05], [9.79, 6.44, 3.35], [2.25, 3.2, 8.1], [9.3, 9.06, 7.38], [5.43, 3.76, 4.64], [3.11, 5.35, 9.48], [5.28, 1.95, 0.98], [1.07, 2.87, 4.97], [6.63, 1.84, 9.45], [4.76, 7.34, 9.45]], "Si": [[8.96, 7.02, 10.54], [5.63, 0.73, 8.89], [1.61, 6.06, 10.17], [2.3, 9.86, 7.6], [0.79, 2.87, 3.31], [3.34, 2.03, 7.9], [3.45, 6.68, 2.73], [1.0, 8.0, 1.34], [8.1, 8.92, 8.5], [6.79, 1.76, 0.38], [8.06, 9.33, 4.53], [3.78, 1.75, 0.36], [8.73, 2.48, 2.32], [8.79, 10.64, 7.03], [8.26, 6.46, 3.97], [5.79, 2.73, 5.94], [10.18, 5.9, 7.78], [3.69, 6.5, 5.73], [5.97, 0.04, 5.83], [7.23, 4.57, 0.85], [2.5, 4.36, 1.39], [2.31, 4.84, 8.05], [6.14, 8.2, 2.67], [2.1, 0.06, 2.45], [6.88, 7.18, 6.45], [10.3, 10.62, 2.67], [3.78, 9.06, 4.36], [5.04, 7.92, 7.95], [6.84, 9.49, 0.14], [8.04, 4.47, 6.44], [6.85, 3.96, 3.78]], "Y": [[3.35, 9.35, 10.26], [0.58, 7.84, 4.93], [3.11, 3.76, 4.89], [1.01, 0.74, 5.44]]}}, "density": {"method": "The volume that VASP's r²SCAN+rVV10 gave after the learned potential's quench.", "known_error": "It was 4% from the measured density (root mean square) in 45 oxide glasses and dense films.", "g_per_cm3": 2.99}, "thermal_conductivity": {"method": "Calculated by the harmonic theory of Allen and Feldman, in r²SCAN+rVV10 without spin, by our plane-wave PAW DFT code. That relaxed the cell's atoms again at its volume, to 0.003 eV/Å, and found its force constants by perturbation theory, at 500 eV and Γ. They were interpolated to 4×4×4 wavevectors, with the long-ranged forces of the Born charges. A mode's diffusivity sums its couplings to the others by the heat flux, and we gave that sum's delta function a Gaussian's standard deviation of 1.6 meV, which is four spacings of the lower half of the modes. The modes have Bose–Einstein statistics, and the structure is frozen at every temperature. Anharmonicity, the long free paths of sound waves, any electrons' heat and a film's interfaces are left out.", "known_error": "It usually reads low, and it failed its check on films. For about 55 bulk oxide glasses at room temperature, it gave a median 0.8 of the measured value, and 0.65 to 1.1 for eight in ten. About a quarter of those were measured as diffusivities, which we multiplied by our own heat capacities. For 19 oxide and nitride films the median was 0.8 too, but that range was 0.5 to 1.6, and it predicted the changes between one laboratory's films no better than assuming none. In–Zn and In–Ga–Zn oxides read 0.45 to 0.75, and no oxide of Hf or Zr could be checked. Other temperatures are nearly unchecked, and the cold values can be much lower still, as Si₃N₄'s was at 100 K.", "at_300_k_w_per_m_k": 0.981, "along_x_y_and_z_at_300_k_w_per_m_k": [0.949, 1.02, 0.974], "by_temperature_w_per_m_k": {"100 K": 0.396, "150 K": 0.61, "200 K": 0.771, "250 K": 0.891, "300 K": 0.981, "400 K": 1.1, "500 K": 1.18, "600 K": 1.23}}, "dielectric_response": {"method": "Perturbation theory in r²SCAN+rVV10 by our DFT code, on a shifted 2×2×2 mesh, with the ions' part from the harmonic modes at Γ. One soft mode can dominate that part in a cell.", "known_error": "These weren't themselves checked against measurements. In 356 oxide cells both constants were a median 2% above those of a method in VASP, whose static constant erred by about 25% against measured oxides. That one was 1.6 to 1.8 times too high for five of nine films with much La or Zr, and only 0.4 to 0.6 of the four highest measured constants, those of Nb₂O₅, SrTa₂O₆, LaLuO₃ and a bismuth borate.", "electronic_dielectric_constant": 3.06, "static_dielectric_constant": 6.76, "mean_born_charges_e": {"Al": 2.89, "N": -2.21, "O": -1.88, "Si": 3.23, "Y": 3.58}}, "run_times": ["r²SCAN+rVV10 relaxation, perturbation theory with a field and Allen–Feldman sums in our DFT code (97 atoms): 351 s on 16 vCPUs (AMD EPYC)."]}